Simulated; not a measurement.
{"formula": "C9H9ClCuN5", "space_group": "P-1", "property": "relaxed structure and formation energy", "method": {"name": "r²SCAN+rVV10", "program": "dft", "known_error": "On molecular and organic crystals with hydrogen in our tests, none with a Hubbard U, it put 14 formation energies 0.1 eV per atom below their measured enthalpies, and made volumes 5% too small, on average. Its competing phases and elements may have used any of our builds. Put on one zero, their energies agreed within 0.13 meV per atom in nine of ten, but about one magnetic run in fifty ended in another state."}, "notes": ["The hull is built from a list of measured and predicted phases of these elements, in the same method. Most of those were relaxed by a learned potential and then loosely by DFT, which in a few left the potential's cell as it was.", "In our tests the cohesive energies of 22 transition metals missed by 0.4 eV per atom on average, and a compound carries its elements' errors in proportion.", "The formation energy leaves out zero-point energy, which matters with so much hydrogen.", "An organic compound can lie far above the hull and still keep, since its bonds change only over high barriers.", "The groups are judged by their atoms' distances, and leave out bonds to metals.", "A label such as C1 counts that element's sites, in the structure's order.", "The formation energy is relative to fcc Cu, graphite, N₂ molecules, H₂ molecules and Cl₂ molecules.", "Our list of phases has no other structure of this formula, so none was compared.", "r²SCAN binds monovalent Cu in halides too weakly against divalent Cu and the metal, by 0.3 to 0.5 eV for each Cu atom in our tests against measurement. So it makes the real CuCl, CuBr and CuI unstable, and halides with less Cu too stable.", "r²SCAN+rVV10 puts Cu's and Ag's filled d levels too high, so such a compound's gap is typically 0.6 to 1.1 eV too narrow, and can close."], "values": {"formation_energy_eV_per_atom": 0.002, "energy_above_hull_meV_per_atom": 281, "cohesive_energy_eV_per_atom": 4.79, "band_gap_eV": 2.59, "gap_is_direct": true, "least_direct_gap_eV": 2.59, "density_g_per_cm3": 1.88, "volume_Å3_per_atom": 10.09, "magnetic_order": "none", "covalent_groups_of_non_metals_per_formula_unit": {"C9H9N5": 1}, "dimensions_of_bonding": 1, "is_polar": false, "nearest_neighbours_Å": {"C–H": 1.08, "N–N": 1.31, "C–N": 1.33, "C–C": 1.38, "Cu–N": 1.96, "Cu–Cl": 2.23}, "neighbours": {"Cu": "1 N at 1.96 Å, 2 C at 1.99 and 2.00 Å and 2 Cl at 2.23 and 3.09 Å [3 more C at 2.82 to 2.90 Å]", "C1": "2 H at 1.09 Å (108° apart), 1 N at 1.46 Å and 1 C at 1.50 Å (N–C–C 113°)", "C2": "2 N at 1.33 and 1.35 Å and 1 C at 1.45 Å", "C3": "1 H at 1.09 Å, 2 C at 1.39 and 1.50 Å (C–C–C 123°) and 1 Cu at 2.00 Å", "C4 and C8": "1 H at 1.08 Å, 1 N at 1.34 Å and 1 C at 1.38 to 1.39 Å (N–C–C 122°)", "C5": "3 C (1 at 1.39, 1 at 1.40 and 1 at 1.45 Å)", "C6": "2 H at 1.09 Å (116° apart), 1 C at 1.39 Å and 1 Cu at 1.99 Å (C–C–Cu 70°)", "C7 and C9": "1 H at 1.08 Å and 2 C at 1.38 to 1.40 Å (C–C–C 119°)", "N1 and N4": "1 N at 1.31 to 1.32 Å and 1 C at 1.33 to 1.35 Å (N–N–C 102 to 106°)", "N2": "2 N at 1.31 and 1.32 Å (106° apart)", "N3": "2 N at 1.32 Å (114° apart) and 1 C at 1.46 Å", "N5": "2 C at 1.34 Å (119° apart) and 1 Cu at 1.96 Å", "H1, H2, H3, H4, H5, H6, H7, H8 and H9": "1 C at 1.08 to 1.09 Å", "Cl": "2 Cu at 2.23 and 3.09 Å (91° apart)"}, "shortest_distances_of_other_pairs_Å": {"Cu–Cu": 3.86}, "lowest_mixture_of_other_formulas": [{"formula": "C3H6N6", "space_group": "P2_1/c", "share_of_atoms": 0.35, "formation_energy_eV_per_atom": -0.23}, {"formula": "C", "share_of_atoms": 0.29}, {"formula": "NH4Cl", "space_group": "P-43m", "share_of_atoms": 0.24, "formation_energy_eV_per_atom": -0.706, "structure_is_from": "the Materials Project"}, {"formula": "NH3", "space_group": "P2_13", "share_of_atoms": 0.08, "formation_energy_eV_per_atom": -0.365, "structure_is_from": "the Materials Project"}, {"formula": "Cu", "share_of_atoms": 0.04}], "energy_above_that_mixture_meV_per_atom": 281}, "structure": {"cell": {"a": 7.215, "b": 7.451, "c": 9.702, "alpha": 82.77, "beta": 77.56, "gamma": 85.23}, "sites": [["Cu", "2i", 0.1623, 0.3305, 0.3871], ["C", "2i", 0.0796, 0.1458, 0.6637], ["C", "2i", 0.1729, 0.8103, 0.9277], ["C", "2i", 0.1957, 0.1094, 0.5211], ["C", "2i", 0.1983, 0.5871, 0.1337], ["C", "2i", 0.2828, 0.7157, 0.0267], ["C", "2i", 0.3689, 0.184, 0.4628], ["C", "2i", 0.4379, 0.3307, 0.8752], ["C", "2i", 0.4665, 0.547, 0.2301], ["C", "2i", 0.47, 0.7555, 0.0213], ["N", "2i", 0.0135, 0.212, 0.064], ["N", "2i", 0.0663, 0.0949, 0.1627], ["N", "2i", 0.0864, 0.9933, 0.7736], ["N", "2i", 0.239, 0.9398, 0.8252], ["N", "2i", 0.2875, 0.5055, 0.2341], ["H", "2i", 0.0708, 0.8287, 0.3383], ["H", "2i", 0.0551, 0.5481, 0.1401], ["H", "2i", 0.1289, 0.2634, 0.6989], ["H", "2i", 0.1598, -0.0083, 0.479], ["H", "2i", 0.2918, 0.3047, 0.8781], ["H", "2i", 0.4291, 0.2726, 0.5204], ["H", "2i", 0.4666, 0.1264, 0.3758], ["H", "2i", 0.4583, 0.1483, 0.0625], ["H", "2i", 0.4648, 0.5222, 0.6877], ["Cl", "2i", 0.1501, 0.614, 0.596]], "relaxed_in": "r²SCAN+rVV10", "before_relaxation": {"source": "a measured one from the Crystallography Open Database", "space_group": "P-1", "cell": {"a": 7.301, "b": 7.656, "c": 9.981, "alpha": 80.51, "beta": 77, "gamma": 84.68}, "sites": [["Cu", "2i", 0.1599, 0.3376, 0.3899], ["C", "2i", 0.0802, 0.1439, 0.6635], ["C", "2i", 0.1745, 0.812, 0.9266], ["C", "2i", 0.199, 0.1128, 0.5249], ["C", "2i", 0.2031, 0.5904, 0.1323], ["C", "2i", 0.2858, 0.7174, 0.0256], ["C", "2i", 0.3666, 0.1878, 0.4675], ["C", "2i", 0.438, 0.3289, 0.8806], ["C", "2i", 0.4677, 0.5501, 0.2253], ["C", "2i", 0.4697, 0.7565, 0.0182], ["N", "2i", 0.0077, 0.2137, 0.0651], ["N", "2i", 0.062, 0.097, 0.164], ["N", "2i", 0.0888, 0.9924, 0.7732], ["N", "2i", 0.2403, 0.9402, 0.8262], ["N", "2i", 0.2905, 0.5083, 0.2319], ["H", "2i", 0.0483, 0.8304, 0.345], ["H", "2i", 0.0779, 0.5591, 0.1349], ["H", "2i", 0.1222, 0.2458, 0.69], ["H", "2i", 0.1838, 0.0028, 0.4955], ["H", "2i", 0.3106, 0.3043, 0.8831], ["H", "2i", 0.4217, 0.2393, 0.5295], ["H", "2i", 0.4567, 0.1248, 0.404], ["H", "2i", 0.4673, 0.1601, 0.0568], ["H", "2i", 0.4694, 0.5055, 0.7026], ["Cl", "2i", 0.1515, 0.6129, 0.592]]}}, "measured": ["Measured at an unlisted temperature: a = 7.301 Å, b = 7.656 Å, c = 9.981 Å, α = 80.51°, β = 77.00° and γ = 84.68° (Wang, Acta Crystallographica E, 2008; COD 2218697). The relaxed volume is 5.8% smaller. In the measured cell, the relaxed fractional coordinates put every atom but H within 0.07 Å of its measured place, and every H within 0.30 Å. A measured place of H is often rough, above all where it was found with X-rays, which hardly see H and put it too near the atom that it is bonded to."], "notes_on_the_results": {"notes": ["DFT reaches this structure both by itself and after a learned potential has taken the relaxation's first steps. No distortion of lower symmetry was looked for, except any that an order of spins or orbitals brings, so the crystal may be unstable against one.", "Its volume ends 6% smaller than in the measured structure from which it began. The calculation leaves out thermal and zero-point expansion.", "Through its 1 N and 2 Cl, Cu shares an edge with 1 Cu. That count leaves out C.", "The strongest bonds, judged by their lengths, form chains, and the shortest contact between those is H–H at 2.16 Å. Between atoms other than H it is Cu–Cl at 3.09 Å.", "No moments survive from a start with parallel spins.", "The band gap is direct, at Γ. The valence bands are as high at the zone-boundary point k = (0, 0, 0.5), to within 0.01 eV. Here k is in the reciprocal axes of the conventional cell."]}, "run_times": {"relaxation_and_ground_state": ["The learned potential PET-MAD, first guess at the structure, which DFT may not use (50 atoms): 42 s on 4 vCPUs (AMD EPYC).", "r²SCAN+rVV10 single point, 2 runs (50 atoms, 18 k-points, spin-polarised): 15 to 18 s each on 16 vCPUs (AMD EPYC).", "r²SCAN+rVV10 relaxation, 4 runs (50 atoms): from 23 s (18 k-points, 10 steps) to 49 s (18 k-points, 17 steps) on 16 vCPUs (AMD EPYC), summing to 2.1 min.", "r²SCAN+rVV10 single point with band energies, 2 runs (50 atoms, 24 k-points): 12 s (bands at 15 k-points) and 37 s (bands at 107 k-points) on 16 vCPUs (AMD EPYC).", "Together these used 59 vCPU-minutes."]}}